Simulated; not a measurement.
{"formula": "PuBO3", "space_group": "P2_1/m", "property": "band gap", "method": {"name": "HSE06, without phonons or spin–orbit coupling", "program": "dft", "known_error": "We have no test on such magnets, and in our tests on four magnetic dioxides of actinides HSE06 missed the measured gap by 0.3 eV on average."}, "notes": ["The least direct gap is taken within one spin.", "HSE06's band edges were sought on its k-mesh, at points where the ground state's bands lie at or near their edges, and where its own levels pointed to a narrower gap. So a place that symmetry doesn't fix is usually taken from those bands, and is only rough.", "Spin–orbit coupling, which is left out, splits a partly filled f shell, and may change this gap markedly.", "Coordinates of k are in the reciprocal axes of the conventional cell.", "The remaining notes are on the crystal's structure and ground state.", "A partly filled 5f shell has several states in r²SCAN, and a calculation can end in one that is up to 0.1 eV per atom above the lowest, with another gap and another ranking of the magnetic orders.", "r²SCAN puts the filled 5f levels of plutonium too high and the empty ones too low, so the real gap may be much wider than r²SCAN's, as it was by 1.5 to 2 eV in our tests of three dioxides.", "r²SCAN can choose the wrong magnetic order, or give one to a crystal that really has none."], "caution": "The crystal's structure or ground state is in some doubt; see the notes after the results.", "structure": {"cell": {"a": 4.085, "b": 5.014, "c": 6.196, "beta": 106.71}, "sites": [["Pu", "2e", 0.1269, 0.25, 0.2745], ["B", "2e", 0.4987, 0.25, 0.7581], ["O", "2e", 0.8318, 0.25, 0.8885], ["O", "4f", 0.344, 0.0134, 0.6756]], "relaxed_in": "r²SCAN", "starting_structure": "a calculated one, made by putting other elements into a structure from the Materials Project or the Crystallography Open Database and relaxing it with the learned potential PET-OMat"}, "values": {"band_gap_eV": 3.17, "gap_type": "indirect", "valence_top_at": "zone-boundary point k = (0, 0.5, 0.5)", "conduction_bottom_at": "near k = (0.4, 0, −0.1)", "least_direct_gap_eV": 3.31, "least_direct_gap_at": "near k = (0.4, 0, −0.1)", "band_gap_with_spin_orbit_eV": null}, "ground_state": {"method": "r²SCAN", "program": "dft", "energy_above_hull_meV_per_atom": 32, "band_gap_eV": 0.5, "band_gap_with_spin_orbit_eV": 0.39, "magnetic_order": "ferromagnetic", "kind_of_order_is_decided_in_this_method": false}, "notes_on_the_results": {"notes": ["Both edges belong to the majority spin.", "HSE06 with spin–orbit coupling isn't set up here for magnets. The change that the coupling makes in r²SCAN would leave a gap of 3.06 eV, but what it does to this partly filled shell there needn't hold in HSE06.", "The remaining notes are on the crystal's structure and ground state.", "The crystal lies 32 meV per atom above another structure of this formula, one from OQMD in space group Cmcm.", "The ground state's moments on plutonium are the spins alone, without the orbital moments that spin–orbit coupling brings. The real moments on plutonium, and their order, may be quite different, or they may vanish.", "The magnetic order is undecided, since the lowest states are too close to rank with confidence.", "The gap depends on the order: in r²SCAN and on the same k-points, another state, with opposed spins and no net moment, has a gap that is 0.11 eV wider."]}, "run_times": {"this_property": ["HSE06 single point with band energies, 2 runs (10 atoms, 60 k-points, bands at 7 k-points, spin-polarised): 2.8 to 4.2 min each on 16 vCPUs (AMD EPYC).", "PBEsol+U single point, 2 runs (10 atoms, 24 k-points, spin-polarised): 6 to 11 s each on 4 vCPUs (Intel Xeon).", "PBEsol+U search for the lowest filling of the orbitals (10 atoms, 24 k-points, spin-polarised, light settings): 41 s on 4 vCPUs (Intel Xeon).", "Together these used 1.9 vCPU-hours."]}}